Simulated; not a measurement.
{"formula": "Tl3MoF7", "space_group": "Cm", "property": "Bader charges", "method": {"name": "r²SCAN+U (U = 2.7 eV on Mo), with Bader's analysis of the density", "program": "our DFT code", "known_error": "In our tests on over 100 crystals, our DFT code's and VASP's mean charges of an element differed by 0.01 e in the median, and by about 0.3 e at most, in perchlorates, where our DFT code's match a calculation with all the electrons."}, "notes": ["A Bader charge is not an oxidation state: in a salt it's usually smaller, and in an alloy it also counts how the atoms share the space.", "Our own script averages the atoms' charges, and gives any maximum of the density on a bond between two like atoms of a non-metal or metalloid to those atoms.", "The values leave out spin–orbit coupling.", "The remaining notes are on the crystal's structure and ground state.", "The gap in r²SCAN+U may be too narrow, but a U on Mo or W can also open a gap in a crystal that is really a metal.", "r²SCAN+U can choose the wrong magnetic order, or give one to a crystal that really has none."], "caution": "The crystal's structure or ground state is in some doubt; see the notes after the results.", "structure": {"cell": {"a": 8.943, "b": 8.338, "c": 6.918, "beta": 127.79}, "sites": [["Tl", "2a", 0, 0, 0], ["Tl", "4b", 0.0115, 0.2661, 0.5783], ["Mo", "2a", 0.5547, 0, 0.1303], ["F", "2a", 0.3827, 0, 0.2315], ["F", "2a", 0.7245, 0, 1.0301], ["F", "2a", 0.8006, 0, 0.4823], ["F", "4b", 0.1171, 0.2706, 0.2609], ["F", "4b", 0.3815, 0.1448, 0.8443]], "relaxed_in": "r²SCAN+U (U = 2.7 eV on Mo)", "starting_structure": "a calculated one from the Alexandria database"}, "values": {"mean_charges_e": {"Tl": 0.89, "Mo": 2.61, "F": -0.75}, "mean_basin_volumes_Å3": {"Tl": 29.6, "Mo": 10.2, "F": 14.7}}, "ground_state": {"method": "r²SCAN+U", "program": "our DFT code", "energy_above_hull_meV_per_atom": 13, "magnetic_order": "ferromagnetic", "kind_of_order_is_decided_in_this_method": false}, "notes_on_the_results": {"notes": ["The remaining notes are on the crystal's structure and ground state.", "The magnetic order is undecided, since the lowest states are too close to rank with confidence.", "The gap depends on the order: in r²SCAN+U and on the same k-points, another state, with opposed spins and no net moment, has a gap that is 0.22 eV wider."]}, "run_times": {"this_property": ["Our DFT code, r²SCAN+U single point with Bader charges (11 atoms, 180 k-points, spin-polarised): 43 s on 16 vCPUs (Intel Xeon)."]}}